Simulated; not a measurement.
{"property": "core-level binding energies and their shifts (XPS)", "surface": "bare Cu(111)", "species": "Ru(chd)(CO)3 (tricarbonyl(1,3-cyclohexadiene)ruthenium), adsorbed whole. Its Ru is bonded to 2 Cu of the surface; 4 of its C are each bonded to 1 Cu of the surface. Within the adsorbate 2 Ru–C bonds opened.", "structure_from": "r²SCAN+rVV10 in our DFT code relaxed it, after a search with a learned potential. It's the lowest structure found in which the adsorbate stays whole, but the search also met a lower product of a reaction. In that functional it lies at -1.49 eV from the clean slab and the free adsorbate.", "series": ["Core levels after adsorption of compounds of Ru on bare Cu(111), changing the ligands", "Core levels after adsorption of Ru(chd)(CO)3 on the close-packed faces of bare metals, changing the metal", "Core levels after adsorption of Ru(chd)(CO)3 on the metals, nitrides and oxides that meet in selective deposition, changing the surface"], "slab": "The slab was cut from the bulk crystal, with 4 atomic layers. The lowest 2 are held at the bulk's places. Here its cell has 64 Cu, Ru, 9 C, 8 H and 3 O in all, on 0.88 nm², which makes 1.14 of the added species per nm².", "definition": "A binding energy is the energy that takes one electron out of that atom's core shell, with the other electrons relaxed and the nuclei held, as in the main line of an X-ray photoelectron spectrum (XPS). It counts from the Fermi level. For a shift from a gas, the clean face's work function is added. A shift is this line less the other, so that a positive one is a higher binding energy. Its initial-state part is the change in the depth of the shell's Kohn–Sham level without a hole, and its final-state part is the rest, which is negative where the hole is better screened. Satellites, multiplets and vibrations are left out.", "method": "Plane-wave PAW DFT in VASP 6.6.1, in r²SCAN, RPBE and PBEsol, all on that one structure, with a cutoff of 450 eV, real-space projectors, Gaussian smearing of 0.15 eV, a shifted 4×4 mesh, and the Coulomb kernel cut off across the vacuum. The PAW files are Cu, Ru, C, H and O. Each energy is the difference of two self-consistent total energies, with and without the hole (ΔSCF). The hole is spherical and has no spin, and the rest of the core is frozen. The runs have no spin. The electron goes to the Fermi level. Our own classical correction, for a charge and its mirror image with the calculated dipole, takes out the repulsion of the hole's periodic images. Charges are Bader's, from critic2, and count the hole's own. They're only a rough guide to a shift, since a hole makes its atom's basin swell, and the border between two atoms of one element moves easily. So a species' gain of Bader electrons overstates what the hole draws from the slab, most of all where its atom is bonded to the surface. A bond here is a distance within about 0.4 Å of the sum of two covalent radii.", "scale": "The calculation gives only differences, so each functional is made to match one measured line of each element, which no shift depends on: Ru 3d5/2 at 280 eV from the Fermi level in ruthenium (as given by the X-Ray Data Booklet); C 1s at 290.84 eV in CH4 gas (as given by Wang and Chong, 2025); O 1s at 539.9 eV in H2O gas (as given by Ozaki et al., 2016); Cu 2p3/2 at 932.7 eV from the Fermi level in copper (as given by the X-Ray Data Booklet).", "known_errors": "Our lab check was on faces of metals, clean and with atoms or small molecules. r²SCAN missed 19 measured shifts of the substrate's own top atoms by 0.07 eV on average, or 20% of their mean size (RPBE by 0.06 eV and PBEsol by 0.06 eV), and by 0.1 at most, and had the right sign in 15 of the 15 of 0.2 eV or more. It missed 34 binding energies by 0.20 eV on average, or 0.05% (RPBE by 0.26 eV and PBEsol by 0.27 eV), and by 0.7 at most. In a change of those from one species or surface to another it missed by 0.29 eV, or 23% of the changes' mean size. That met our own marks. It had no case like this one, with such a species on this sort of substrate, so these values' errors may be larger. A transition metal's own line in a compound is less sure: r²SCAN missed 6 measured shifts of Ti, Cr, Fe and Co between gases by 0.45 eV on average, or 18% (HSE06 by 0.30 eV). The scale of Ru is set in a metallic crystal, and carries over to other materials less well. On such scales r²SCAN's binding energies of gases were off from measurements by -0.1 to +0.1 eV for Sn, -1.2 to -0.3 eV for Ti, -1.1 to -0.3 eV for Cr, +0.3 to +0.4 eV for Fe and +0.2 to +0.9 eV for Co (at most 0.3%), and no other element was tested. A distance between such a line and another element's has that error too, and shifts between like compounds should be surer. On the molecules by which we chose the PAW files, r²SCAN's shifts differed on average from those of all-electron PySCF, whose whole core relaxes, by 0.34 eV for Ru (5%; 3 molecules; 0.07 eV in the final-state part alone), 0.05 eV for C (1%; 10 molecules; 0.03 eV in the final-state part alone), 0.03 eV for O (2%; 8 molecules; 0.05 eV in the final-state part alone) and 0.09 eV for Cu (16%; 3 molecules; 0.10 eV in the final-state part alone). In tests on Al, Cu or Ru, a line moved by 0.02 eV on average and 0.07 at most with the holes twice as far apart, at the same coverage (6 holes, in PBEsol); by 0.01 eV on average and 0.02 at most with a finer k-mesh (6 holes, in PBEsol); by 0.04 eV on average and 0.14 at most with a cutoff of 600 eV and exact projectors (6 holes, in r²SCAN). At the top of a tall species the holes' distance moved one by 0.11 eV. No thicker slab of a metal was tested. No shift of a surface species from a free molecule was checked against measurements, and such a one also has the error of the face's vacuum level. The lines are for this coverage, and include the field of the species in the other cells. In three PBEsol tests outside metals, a quarter of the coverage moved a line by 0.14 to 0.37 eV, or 14 to 27% of the species' change to the vacuum level. A line also depends on its structure: bonds 0.02 Å shorter moved one molecule's Hf 4f by 0.22 eV.", "doubts_on_the_structure": ["It counts as whole, but has 2 Ru–C bonds stretched by over 18%, and so has gone part of the way to a reaction."], "substrate": {"about": "Its own lines are of a hole in a supercell of 64 atoms of the bulk crystal, at the slab's calculated lattice. The scales' crystals have lattices of their own, so even a pure metal's line can differ a little from the one that sets its scale.", "binding_energy_eV": {"Cu 2p3/2": {"r²SCAN": 932.8, "RPBE": 932.81, "PBEsol": 932.81}}, "clean_face's_work_function_eV": {"r²SCAN": 4.85, "RPBE": 4.61, "PBEsol": 4.92}, "work_function_with_the_species_in_r²SCAN_eV": 4.25}, "lines": [{"line": "Ru 3d5/2", "atom": "Ru1", "which_is": "Ru in Ru(chd)(CO)3, bonded to 5 C, and to 2 Cu of the surface", "atoms_like_it_with_itself": 1, "bond_lengths_ang": {"C": [1.87, 1.98, 1.98, 2.3, 2.5], "surface Cu": [2.55, 2.57]}, "height_over_the_clean_face's_outermost_heavy_atom_ang": 2.1, "binding_energy_eV": {"r²SCAN": 280.33, "RPBE": 280.31, "PBEsol": 280.25}, "shifts": [{"from": "free Ru(chd)(CO)3's Ru bonded to 7 C", "eV": {"r²SCAN": -2.23, "RPBE": -2.3, "PBEsol": -2.06}, "initial-state_part_in_r²SCAN_eV": 0.22, "final-state_part_in_r²SCAN_eV": -2.45}], "in_r²SCAN": {"bader_charge_without_and_with_the_hole_e": [0.47, 0.14], "species'_gain_of_bader_electrons_with_the_hole": 0.93, "correction_for_the_hole's_images_already_included_eV": -0.01}}, {"line": "C 1s", "atom": "C2", "which_is": "C in Ru(chd)(CO)3, bonded to O and Ru, and to Cu of the surface", "atoms_like_it_with_itself": 2, "bond_lengths_ang": {"O": [1.17], "Ru": [1.98], "surface Cu": [2.12]}, "height_over_the_clean_face's_outermost_heavy_atom_ang": 2.3, "binding_energy_eV": {"r²SCAN": 285.93, "RPBE": 285.81, "PBEsol": 286.03}, "shifts": [{"from": "free Ru(chd)(CO)3's C bonded to O and Ru", "eV": {"r²SCAN": -2.28, "RPBE": -2.32, "PBEsol": -2.1}, "initial-state_part_in_r²SCAN_eV": 0.55, "final-state_part_in_r²SCAN_eV": -2.83}], "in_r²SCAN": {"bader_charge_without_and_with_the_hole_e": [0.82, 0.16], "species'_gain_of_bader_electrons_with_the_hole": 0.96, "range_of_the_like_atoms'_initial-state_shifts_from_this_one_eV": [0.0, 0.06], "correction_for_the_hole's_images_already_included_eV": 0.0}}, {"line": "O 1s", "atom": "O3", "which_is": "O in Ru(chd)(CO)3, bonded to C", "atoms_like_it_with_itself": 3, "bond_lengths_ang": {"C": [1.17]}, "height_over_the_clean_face's_outermost_heavy_atom_ang": 2.9, "binding_energy_eV": {"r²SCAN": 531.93, "RPBE": 531.89, "PBEsol": 531.97}, "shifts": [{"from": "free Ru(chd)(CO)3's O bonded to C", "eV": {"r²SCAN": -2.4, "RPBE": -2.5, "PBEsol": -2.31}, "initial-state_part_in_r²SCAN_eV": 0.23, "final-state_part_in_r²SCAN_eV": -2.63}], "in_r²SCAN": {"bader_charge_without_and_with_the_hole_e": [-1.16, -0.75], "species'_gain_of_bader_electrons_with_the_hole": 0.85, "range_of_the_like_atoms'_initial-state_shifts_from_this_one_eV": [-0.07, 0.23], "correction_for_the_hole's_images_already_included_eV": -0.01}}, {"line": "C 1s", "atom": "C4", "which_is": "C in Ru(chd)(CO)3, bonded to H and 2 C, and to Cu of the surface", "atoms_like_it_with_itself": 2, "bond_lengths_ang": {"H": [1.09], "C": [1.37, 1.5], "surface Cu": [2.48]}, "height_over_the_clean_face's_outermost_heavy_atom_ang": 2.6, "binding_energy_eV": {"r²SCAN": 283.74, "RPBE": 283.74, "PBEsol": 283.83}, "shifts": [{"from": "free Ru(chd)(CO)3's C bonded to H, 2 C and Ru (the one at 290.13 eV in r²SCAN, 1.43, 1.51 and 2.22 Å from its heavy neighbours)", "eV": {"RPBE": -1.71}, "initial-state_part_in_r²SCAN_eV": 0.91, "final-state_part_in_r²SCAN_eV": -2.45}], "in_r²SCAN": {"bader_charge_without_and_with_the_hole_e": [-0.11, -1.25], "species'_gain_of_bader_electrons_with_the_hole": 0.79, "range_of_the_like_atoms'_initial-state_shifts_from_this_one_eV": [0.0, 0.05], "correction_for_the_hole's_images_already_included_eV": -0.01}}, {"line": "C 1s", "atom": "C5", "which_is": "C in Ru(chd)(CO)3, bonded to H, 2 C and Ru", "atoms_like_it_with_itself": 2, "bond_lengths_ang": {"H": [1.08], "C": [1.4, 1.51], "Ru": [2.3]}, "height_over_the_clean_face's_outermost_heavy_atom_ang": 3.9, "binding_energy_eV": {"r²SCAN": 284.22, "RPBE": 284.23, "PBEsol": 284.32}, "shifts": [{"from": "free Ru(chd)(CO)3's C bonded to H, 2 C and Ru (the one at 290.13 eV in r²SCAN, 1.43, 1.51 and 2.22 Å from its heavy neighbours)", "eV": {"RPBE": -1.22}, "initial-state_part_in_r²SCAN_eV": 0.96, "final-state_part_in_r²SCAN_eV": -2.02}], "in_r²SCAN": {"bader_charge_without_and_with_the_hole_e": [-0.08, -1.18], "species'_gain_of_bader_electrons_with_the_hole": 0.85, "range_of_the_like_atoms'_initial-state_shifts_from_this_one_eV": [0.0, 0.08], "correction_for_the_hole's_images_already_included_eV": -0.04}}, {"line": "C 1s", "atom": "C6", "which_is": "C in Ru(chd)(CO)3, bonded to O and Ru", "atoms_like_it_with_itself": 1, "bond_lengths_ang": {"O": [1.15], "Ru": [1.87]}, "height_over_the_clean_face's_outermost_heavy_atom_ang": 3.1, "binding_energy_eV": {"r²SCAN": 286.4, "RPBE": 286.22, "PBEsol": 286.41}, "shifts": [{"from": "free Ru(chd)(CO)3's C bonded to O and Ru", "eV": {"r²SCAN": -1.79, "RPBE": -1.9, "PBEsol": -1.7}, "initial-state_part_in_r²SCAN_eV": 0.63, "final-state_part_in_r²SCAN_eV": -2.42}], "in_r²SCAN": {"bader_charge_without_and_with_the_hole_e": [0.98, 0.32], "species'_gain_of_bader_electrons_with_the_hole": 0.89, "correction_for_the_hole's_images_already_included_eV": -0.01}}, {"line": "C 1s", "atom": "C7", "which_is": "C in Ru(chd)(CO)3, bonded to 2 H and 2 C", "atoms_like_it_with_itself": 2, "bond_lengths_ang": {"H": [1.09, 1.1], "C": [1.51]}, "height_over_the_clean_face's_outermost_heavy_atom_ang": 4.2, "doubt": "The hole draws much of an electron from the slab, although it lies over 4 Å above the surface. That state may be weak in a spectrum, whose main line would then lie higher.", "binding_energy_eV": {"r²SCAN": 284.83, "RPBE": 284.86, "PBEsol": 284.83}, "shifts": [{"from": "free Ru(chd)(CO)3's C bonded to 2 H and 2 C", "eV": {"r²SCAN": -0.91, "RPBE": -1.05, "PBEsol": -0.9}, "initial-state_part_in_r²SCAN_eV": 0.8, "final-state_part_in_r²SCAN_eV": -1.71}], "in_r²SCAN": {"bader_charge_without_and_with_the_hole_e": [0.06], "species'_gain_of_bader_electrons_with_the_hole": 0.75, "correction_for_the_hole's_images_already_included_eV": -0.13}}, {"line": "Cu 2p3/2", "atom": "Cu8", "which_is": "surface Cu bonded to 9 Cu, and to 2 C of the species", "atoms_like_it_with_itself": 1, "bond_lengths_ang": {"Cu": "2.48 to 2.65", "species C": [2.4, 2.48]}, "height_over_the_clean_face's_outermost_heavy_atom_ang": 0.2, "binding_energy_eV": {"r²SCAN": 932.65, "RPBE": 932.64, "PBEsol": 932.64}, "shifts": [{"from": "the substrate's own line", "eV": {"r²SCAN": -0.15, "RPBE": -0.17, "PBEsol": -0.17}, "initial-state_part_in_r²SCAN_eV": -0.19, "final-state_part_in_r²SCAN_eV": 0.04}], "in_r²SCAN": {"bader_charge_without_and_with_the_hole_e": [0.12, 0.61], "correction_for_the_hole's_images_already_included_eV": 0.0}}, {"line": "Cu 2p3/2", "atom": "Cu9", "which_is": "surface Cu bonded to 9 Cu, and to Ru of the species", "atoms_like_it_with_itself": 2, "bond_lengths_ang": {"Cu": "2.45 to 2.68", "species Ru": [2.57]}, "height_over_the_clean_face's_outermost_heavy_atom_ang": 0.0, "binding_energy_eV": {"r²SCAN": 932.63, "RPBE": 932.64, "PBEsol": 932.64}, "shifts": [{"from": "the substrate's own line", "eV": {"r²SCAN": -0.17, "RPBE": -0.17, "PBEsol": -0.17}, "initial-state_part_in_r²SCAN_eV": -0.2, "final-state_part_in_r²SCAN_eV": 0.03}], "in_r²SCAN": {"bader_charge_without_and_with_the_hole_e": [-0.01, 0.5], "correction_for_the_hole's_images_already_included_eV": 0.0}}, {"line": "Cu 2p3/2", "atom": "Cu10", "which_is": "surface Cu bonded to 9 Cu, and to C of the species", "atoms_like_it_with_itself": 2, "bond_lengths_ang": {"Cu": "2.48 to 2.62", "species C": [2.12]}, "height_over_the_clean_face's_outermost_heavy_atom_ang": 0.2, "binding_energy_eV": {"r²SCAN": 932.89, "RPBE": 932.89, "PBEsol": 932.89}, "shifts": [{"from": "the substrate's own line", "eV": {"r²SCAN": 0.09, "RPBE": 0.08, "PBEsol": 0.08}, "initial-state_part_in_r²SCAN_eV": 0.13, "final-state_part_in_r²SCAN_eV": -0.04}], "in_r²SCAN": {"bader_charge_without_and_with_the_hole_e": [0.11, 0.58], "range_of_the_like_atoms'_initial-state_shifts_from_this_one_eV": [0.0, 0.06], "correction_for_the_hole's_images_already_included_eV": 0.0}}], "agreement_of_the_functionals": {"shifts_whose_sign_they_agree_on": 9, "shifts_whose_sign_they_disagree_on": 0, "other_shifts_within_0.1_eV_of_zero_in_one_or_more": 1, "their_mean_span": "0.14 eV, or 11% of the shifts' mean size"}, "clean_face's_top_atoms'_binding_energies_in_r²SCAN_eV": ["Cu bonded to 9 Cu, 0.0 Å deep: 932.48", "Cu bonded to 12 Cu, 2.0 Å deep: 932.77"], "structure": {"about": "In Å, with z along the outward normal. The atoms with lines are numbered, and the rest of the species and the slab's nearest atoms follow.", "cell_ang": [[10.07, 0.0, 0.0], [-5.035, 8.721, 0.0], [0.0, 0.0, 22.0]], "atoms": ["Ru1 0.00 0.00 0.00", "C2 1.71 -0.98 0.15", "O3 -2.76 1.05 0.78", "C4 2.68 3.04 0.45", "C5 0.80 1.26 1.76", "C6 -0.68 -1.43 0.99", "C7 2.26 1.21 2.11", "Cu8 1.96 3.14 -1.92", "Cu9 -0.61 -1.31 -2.13", "Cu10 1.87 -1.17 -1.95", "C 3.17 1.72 0.98", "C 1.33 3.26 0.39", "C 0.38 2.30 0.91", "H 2.39 1.86 2.99", "H 2.58 0.22 2.41", "H 4.21 1.79 1.30", "H 3.17 0.97 0.17", "H 3.37 3.87 0.33", "H 0.95 4.26 0.19", "H -0.65 2.65 0.96", "H 0.11 0.96 2.54", "O 2.51 -1.57 0.77", "C -1.83 0.75 0.16", "O -1.13 -2.32 1.57", "Cu -1.79 0.91 -1.94", "Cu 3.23 0.95 -2.13", "Cu -1.85 -3.42 -2.15", "Cu -0.58 -2.70 -4.16", "Cu -1.83 -0.50 -4.13", "Cu 0.67 -3.44 -2.12", "Cu 0.71 1.02 -2.23", "Cu -3.12 -1.25 -2.12", "Cu 4.47 3.12 -2.12", "Cu 0.68 -0.52 -4.15", "Cu 0.66 5.33 -2.13", "Cu -0.60 3.14 -2.13", "Cu 4.44 -1.23 -2.11", "Cu 3.18 -3.40 -2.11", "Cu 3.17 -0.52 -4.12", "Cu 0.71 3.83 -4.10", "Cu 3.19 3.84 -4.12", "Cu 1.93 -2.66 -4.11", "Cu 1.96 1.70 -4.15", "Cu 5.72 0.94 -2.12", "Cu -3.09 -2.69 -4.15", "Cu -3.10 3.13 -2.11"]}, "run_times": ["the ground state of a slab in VASP, in PBEsol and then RPBE and then r²SCAN (85 atoms): 3,099 s on 16 vCPUs (AMD EPYC).", "a core hole of a slab in VASP, in PBEsol and then RPBE and then r²SCAN, 10 runs (85 atoms): 1,502 to 4,173 s each on 16 vCPUs (AMD EPYC, Intel Xeon)."]}